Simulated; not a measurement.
{"formula": "ZnWO3F2", "space_group": "Cmcm", "property": "lattice thermal conductivity", "of": {"temperature_K": 300}, "method": {"name": "harmonic phonons by finite displacements in r²SCAN", "program": "Our DFT code for the forces and phonopy 4.13 for the interpolation, with our own scripts for the force constants and sums", "known_error": "In our tests of r²SCAN, 11 of 136 crystals with a measured structure had an imaginary mode, and in 7 crystals whose lowest mode was at 20i to 73i cm⁻¹, VASP's lay within 9 cm⁻¹ of it."}, "notes": ["Wavevectors q are in the reciprocal axes of the conventional cell.", "The values leave out spin–orbit coupling.", "The remaining notes are on the crystal's structure and ground state.", "In a wide-gap oxide of Ti, V, Nb, Ta, Mo or W, the gap in r²SCAN is typically 0 to 15% below the measured edge of absorption, by our tests."], "caution": "Some of these results are doubtful; see the notes after them.", "values": {"conductivity_W_per_m_K": null}, "structure": {"cell": {"a": 3.655, "b": 10.042, "c": 9.627}, "sites": [["Zn", "4a", 0, 0, 0], ["W", "4c", 0, 0.2686, 0.25], ["O", "4c", 0, 0.8136, 0.25], ["O", "8f", 0, 0.157, 0.11], ["F", "8f", 0, 0.4296, 0.1095]], "relaxed_in": "r²SCAN", "starting_structure": "a calculated one from the Open Quantum Materials Database"}, "ground_state": {"method": "r²SCAN", "program": "our DFT code", "energy_above_hull_meV_per_atom": 14, "magnetic_order": "none"}, "notes_on_the_results": {"notes": ["No conductivity was calculated, since the Boltzmann equation needs every phonon to be real.", "There are imaginary modes at 2 of the 6 wavevectors that were calculated. The lowest calculated mode is 32i cm⁻¹ at q = (1/2, 1/2, 0). It has 57% of its kinetic energy on O, 31% on F and 10% on W. O moves furthest. So the crystal would distort at 0 K, unless zero-point motion prevents it. Heat can make such a structure stable, which harmonic phonons can't show.", "The remaining notes are on the crystal's structure and ground state.", "The crystal's relaxation began in space group P2_1/m with 14 atoms in the primitive cell, and ended within 0.03 Å of the higher symmetry of space group Cmcm."]}, "run_times": {"this_property": ["Our DFT code, r²SCAN single point, 17 runs (14 atoms, 64 k-points): 10 to 22 s each on 4 vCPUs, summing to 4.4 min.", "Our DFT code, r²SCAN single point, 48 runs (28 atoms, 32 k-points): 5 to 19 s each on 16 vCPUs, summing to 8.7 min.", "Our DFT code, r²SCAN DFPT permittivity and Born charges with their ground state (14 atoms, 60 k-points, further k-points of its own for the field's response): 16 s on 16 vCPUs (AMD EPYC).", "phonopy, phonon spectrum and thermal properties from given force constants (14 atoms): 11 s on 4 vCPUs (Intel Xeon).", "phonopy, phonon density of states from given force constants (14 atoms): 4 s on 4 vCPUs (Intel Xeon).", "Together these used 2.7 vCPU-hours."]}}